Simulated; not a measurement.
{"formula": "Cs3VCl7", "space_group": "P4/mbm", "property": "electric field gradients and quadrupole couplings", "method": {"name": "r²SCAN+U+rVV10 (U = 1 eV on V)", "program": "dft", "known_error": "In our tests on 74 crystals, none a known magnet or with a U, 83 quadrupole couplings lay typically 10% from the measured ones, but small ones can be far off, and in four salts with nearly degenerate d orbitals Fe's Mössbauer splittings were mostly 1.6 to 3 times too large."}, "notes": ["The gradients are for atoms at rest. Vzz is the tensor's principal value of largest size. A coupling is the size of eQVzz/h, for the isotope's tabulated quadrupole moment Q (Stone, IAEA, INDC(NDS)-0833, 2021). A site's number counts its element's sites in the structure's order.", "The remaining notes are on the crystal's structure and ground state.", "In our tests on five chlorides and bromides, the gap in r²SCAN with a U was up to 1.5 eV too narrow.", "r²SCAN+U+rVV10 can choose the wrong magnetic order, or give one to a crystal that really has none.", "A U can give moments to a compound with one d electron that really has none, as it does the metal SrVO₃, and VO₂, whose ions really pair."], "caution": "The crystal's structure or ground state is in some doubt; see the notes after the results.", "values": {"sites": {"Cs1": {"Vzz_1e21_V_per_m2": -4.66, "asymmetry": 0.23, "isotope": "133Cs", "quadrupole_coupling_size_MHz": 0.387, "highest_NQR_line_MHz": 0.082}, "Cs2": {"Vzz_1e21_V_per_m2": -1.67, "asymmetry": 0.33, "isotope": "133Cs", "quadrupole_coupling_size_MHz": 0.139, "highest_NQR_line_MHz": 0.029}, "V": {"Vzz_1e21_V_per_m2": 10.3, "asymmetry": 0.01, "isotope": "51V", "quadrupole_coupling_size_MHz": 12.9, "highest_NQR_line_MHz": 2.77}, "Cl1": {"Vzz_1e21_V_per_m2": -0.12, "asymmetry": 0.51, "Vzz_axis": "at right angles to c", "isotope": "35Cl", "quadrupole_coupling_size_MHz": 0.238, "highest_NQR_line_MHz": 0.124}, "Cl2": {"Vzz_1e21_V_per_m2": 11.2, "asymmetry": 0.45, "Vzz_axis": "at right angles to c (towards a neighbouring V)", "isotope": "35Cl", "quadrupole_coupling_size_MHz": 22.1, "highest_NQR_line_MHz": 11.4}, "Cl3": {"Vzz_1e21_V_per_m2": 11.4, "asymmetry": 0.16, "Vzz_axis": "towards a neighbouring V", "isotope": "35Cl", "quadrupole_coupling_size_MHz": 22.6, "highest_NQR_line_MHz": 11.3}}}, "structure": {"cell": {"a": 9.83, "c": 7.112}, "sites": [["Cs", "2a", 0, 0, 0], ["Cs", "4h", 0.1789, 0.6789, 0.5], ["V", "2d", 0, 0.5, 0], ["Cl", "2b", 0, 0, 0.5], ["Cl", "4g", 0.1671, 0.6671, 0], ["Cl", "8k", 0.3829, 0.8829, 0.2299]], "relaxed_in": "r²SCAN+U+rVV10 (U = 1 eV on V)", "starting_structure": "a calculated one from the Alexandria database"}, "ground_state": {"method": "r²SCAN+U+rVV10", "program": "dft", "energy_above_hull_meV_per_atom": 31, "magnetic_order": "ferromagnetic", "kind_of_order_is_decided_in_this_method": false}, "notes_on_the_results": {"notes": ["By Löwdin's projections, Cl1's p orbital along the axis of Vzz holds 1.85 electrons, and the two across it 1.84 each on average; Cl2's p orbital along the axis of Vzz holds 1.68 electrons, and the two across it 1.85 each on average; Cl3's p orbital along the axis of Vzz holds 1.67 electrons, and the two across it 1.85 each on average. These counts move charge from anions to cations, so they compare only between sites with like neighbours, and to about 0.03 electron. In our tests an imbalance of under 0.2 electron followed the gradient poorly.", "The gradients are those of the magnetic state, whose order, uneven filling of the orbitals or slight distortion can give a site a gradient or an asymmetry that the structure's symmetry forbids. Where it makes a site's atoms differ, the largest is given. Vzz runs from −1.67 to +1.50 at Cs2. An NQR line leaves out the hyperfine field of that order, which would split it.", "The remaining notes are on the crystal's structure and ground state.", "The magnetic order is undecided, since the lowest states are too close to rank with confidence.", "The electrons with a U may settle in several states, and this is the lowest that a search found in this cell."]}, "run_times": {"this_property": ["r²SCAN+U+rVV10 single point with electric field gradients (22 atoms, 54 k-points, spin-polarised): 66 s on 16 vCPUs (Intel Xeon).", "r²SCAN+U+rVV10 single point (22 atoms, 54 k-points, spin-polarised): 40 s on 16 vCPUs (AMD EPYC).", "Together these used 28 vCPU-minutes."]}}